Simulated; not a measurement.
{"formula": "Fe6AlSi", "space_group": "Cmmm", "property": "electric field gradients and quadrupole couplings", "method": {"name": "r²SCAN", "program": "dft", "known_error": "In our tests on 74 crystals, none a known magnet or with a U, 83 quadrupole couplings lay typically 10% from the measured ones, but small ones can be far off, and in four salts with nearly degenerate d orbitals Fe's Mössbauer splittings were mostly 1.6 to 3 times too large."}, "notes": ["The gradients are for atoms at rest. Vzz is the tensor's principal value of largest size. A coupling is the size of eQVzz/h, for the isotope's tabulated quadrupole moment Q (Stone, IAEA, INDC(NDS)-0833, 2021). A site's number counts its element's sites in the structure's order.", "The gradients are those of the magnetic state, whose order, uneven filling of the orbitals or slight distortion can give a site a gradient or an asymmetry that the structure's symmetry forbids. Where it makes a site's atoms differ, the largest is given. An NQR line leaves out the hyperfine field of that order, which would split it.", "The remaining notes are on the crystal's structure and ground state.", "r²SCAN puts the magnetic metals Cr, Fe and Co too low in energy beside many of their compounds, so one that has been made can seem unstable, most of all where that element is among its competing phases.", "r²SCAN can give a metal moments that are too large, or that the real one lacks, and can choose the wrong order."], "caution": "Some of these results are doubtful; see the notes after them.", "values": {"sites": {"Fe1": {"Vzz_1e21_V_per_m2": -4.69, "asymmetry": 0.01}, "Fe2": {"Vzz_1e21_V_per_m2": -5.53, "asymmetry": 0.29}, "Fe3": {"Vzz_1e21_V_per_m2": -6.13, "asymmetry": 0.01}, "Fe4": {"Vzz_1e21_V_per_m2": -5.27, "asymmetry": 0.24}, "Fe5": {"Vzz_1e21_V_per_m2": -5.4, "asymmetry": 0.02}, "Fe6": {"Vzz_1e21_V_per_m2": -5.08, "asymmetry": 0.13}, "Fe7": {"Vzz_1e21_V_per_m2": -5.71, "asymmetry": 0.15}, "Al1": {"Vzz_1e21_V_per_m2": 0.12, "asymmetry": 0.29, "Vzz_axis": "along c (towards a neighbouring Fe)", "isotope": "27Al", "quadrupole_coupling_size_MHz": 0.427, "highest_NQR_line_MHz": 0.126}, "Al2": {"Vzz_1e21_V_per_m2": -0.05, "asymmetry": 0.54, "Vzz_axis": "along b (towards a neighbouring Fe)", "isotope": "27Al", "quadrupole_coupling_size_MHz": 0.165, "highest_NQR_line_MHz": 0.047}, "Si1": {"Vzz_1e21_V_per_m2": -0.14, "asymmetry": 0.46}, "Si2": {"Vzz_1e21_V_per_m2": -0.1, "asymmetry": 0.73}}}, "structure": {"cell": {"a": 7.231, "b": 10.235, "c": 10.226}, "sites": [["Fe", "2a", 0, 0, 0], ["Fe", "2b", 0.5, 0, 0], ["Fe", "2c", 0.5, 0, 0.5], ["Fe", "2d", 0, 0, 0.5], ["Fe", "8n", 0, 0.2502, 0.2531], ["Fe", "16r", 0.2467, 0.3753, 0.1266], ["Fe", "16r", 0.2473, 0.3748, 0.3765], ["Al", "4i", 0, 0.2471, 0], ["Al", "4k", 0, 0, 0.2495], ["Si", "4j", 0, 0.2469, 0.5], ["Si", "4l", 0, 0.5, 0.2497]], "relaxed_in": "r²SCAN", "starting_structure": "a calculated one from the Alexandria database"}, "ground_state": {"method": "r²SCAN", "program": "dft", "energy_above_hull_meV_per_atom": 11, "magnetic_order": "ferromagnetic"}, "notes_on_the_results": {"notes": ["At Al2, a coarser mesh of k-points changes the gradient by 30%.", "By Löwdin's projections, Al1's p orbital along the axis of Vzz holds 0.92 electrons, and the two across it 0.92 each on average; Al2's p orbital along the axis of Vzz holds 0.92 electrons, and the two across it 0.92 each on average. These counts move charge from anions to cations, so they compare only between sites with like neighbours, and to about 0.03 electron. In our tests an imbalance of under 0.2 electron followed the gradient poorly.", "At Fe1, Fe2, Fe3, Fe4, Fe5, Fe6, Fe7, Si1 and Si2, a coarser mesh of k-points may change the gradient by up to a quarter, or by 0.04 × 10²¹ V/m² where it is small."]}, "run_times": {"this_property": ["r²SCAN single point with electric field gradients, 2 runs (32 atoms, spin-polarised): 2.0 min (144 k-points) and 4.1 min (256 k-points) on 16 vCPUs (Intel Xeon).", "r²SCAN single point (32 atoms, 256 k-points, spin-polarised): 5.0 min on 16 vCPUs (Intel Xeon).", "Together these used 2.9 vCPU-hours."]}}